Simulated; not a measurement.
{"formula": "Ni", "space_group": "Fm-3m", "property": "relaxed structure and ground state", "method": {"name": "LAK", "program": "VASP 6.6.1", "in_general": "The crystal is relaxed with density functional theory in VASP, a plane-wave PAW code, using LAK, a meta-GGA functional, with spin. DFT starts from a learned potential's guess (PET-MAD or PET-OMat) where that lies near the starting structure, and from the starting structure too where the guess goes far. A few collinear magnetic orders are tried wherever a moment survives, and the relaxation keeps the starting symmetry unless such an order lowers it. All this is at 0 K, for perfectly ordered crystals, without zero-point energy, spin–orbit coupling, a Hubbard U or long-range dispersion forces. VASP gives the energies, forces and stresses, and our own optimiser moves the atoms and the cell, with the stress corrected for the finite cutoff."}, "values": {"volume_Å3_per_atom": 11.21, "density_g_per_cm3": 8.69, "formation_energy_eV_per_atom": 0.0, "band_gap_eV": 0.0, "magnetic_order": "ferromagnetic", "net_spin_moment_μB_per_formula_unit": 0.85, "largest_atomic_spin_moment_μB": 0.98}, "structure": {"cell": {"a": 3.553}, "sites": [["Ni", "4a", 0, 0, 0]], "relaxed_in": "LAK", "starting_structure": "a measured one from the Crystallography Open Database", "before_relaxation": {"space_group": "Fm-3m", "cell": {"a": 3.524}, "sites": [["Ni", "4a", 0, 0, 0]]}}, "measured": ["Measured at 293 K: a = 3.524 Å (Suh et al., Journal of Materials Science, 1988; COD 9013024). The relaxed volume is 2.5% larger."], "notes_on_the_results": {"notes": ["Relaxed Ni: space group Fm-3m, 1 atom in the primitive cell, 11.21 Å³ per atom, 8.69 g/cm³", "Neighbours: Ni has 12 Ni at 2.51 Å [cuboctahedron].", "Formation energy: 0.000 eV per atom, from ferromagnetic fcc Ni (space group Fm-3m).", "Magnetism: ferromagnetic, with a net moment of 0.85 μB per formula unit (μ₀M = 0.888 T). The moments within atomic spheres, whose radii are about 0.4 of each atom's shortest bond and so grow with it, are Ni 0.98 μB.", "This is the lowest state found from seven collinear starts. On the structure relaxed from parallel spins, rougher runs with fewer k-points give the states these energies in meV per Ni, by the share of Ni–Ni pairs that are opposed: parallel, 0; 1/4 at 2.51 Å and half at 3.55 Å, +88; 1/3 at 2.51 Å and 1/3 at 3.55 Å, +121; half at 2.51 Å and all at 3.55 Å (0.7 μB on Ni), +140. With each relaxed and with the full k-points, the best other state of short period lies 136 meV per Ni higher. An order that turns over less often, as with two layers up and two down, or unevenly, as with one spin in four, lies closer to parallel spins, at +85 meV per Ni with the full k-points, but isn't counted as the best other state. The list leaves out further states, from +174 up.", "Band gap (LAK): none, so it is a metal. The density of states at the Fermi level, averaged over about 0.1 eV, is 1.06 per eV per atom. Its spin polarisation is 76%, in favour of the minority spin."]}, "run_times": {"this_calculation": ["VASP, LAK single point, 10 runs (light settings): from 20 s (1 atom, 15×15×15 k-mesh) to 3.0 min (4 atoms, 1,024 k-points, spin-polarised) on 4 vCPUs (AMD EPYC), summing to 11 min.", "The learned potential PET-OMat, finite-difference Hessian to precondition DFT's relaxation, 6 runs: from 8 s (1 atom) to 12 s (4 atoms) on 4 vCPUs (Intel Xeon), summing to 58 s.", "VASP, LAK relaxation, 2 runs (1 atom, spin-polarised, 3 steps): 91 s (16×16×16 k-mesh) and 2.4 min (21×21×21 k-mesh) on 4 vCPUs (AMD EPYC).", "VASP, LAK relaxation, 4 runs (spin-polarised): from 4.6 min (2 atoms, 5,324 k-points, 3 steps) to 15 min (4 atoms, 2,646 k-points, 3 steps) on 16 vCPUs, summing to 31 min.", "VASP, LAK single point with band energies (1 atom, 21×21×21 k-mesh, bands at 298 k-points, spin-polarised): 78 s on 4 vCPUs (AMD EPYC).", "Together these used 9.4 vCPU-hours."]}}